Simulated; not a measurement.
{"formula": "PbBeCrF6", "space_group": "P1", "property": "refractive index and optical absorption", "method": {"name": "r²SCAN+U by independent particles, moved to HSE06's gap, without excitons, local fields, phonons or spin–orbit coupling", "program": "dft", "known_error": "We have no test on magnets, and in our tests on 54 other crystals with direct gaps over 1.2 eV, it missed the refractive index measured below the gap by 3% on average."}, "notes": ["In a magnet one shift for all transitions is crude, and those within an ion's own shell, which colour many such crystals, are missing. Local fields would lower the index and the absorption most for light polarised perpendicular to its layers. In our tests on four layered semiconductors, that index less the one within the layers was 0.2 to 0.6 too high, so a large birefringence may be half the real one, and a small one many times too small or of the wrong sign. If p, d or f levels of Pb form a band edge, spin–orbit coupling mixes them, which can brighten a weak or forbidden transition, though not one that parity forbids, and can shrink the spread between polarisations.", "Spin–orbit coupling, which is left out, narrows the band gap by an estimated 0.35 eV, and may move the onsets by as much.", "The onsets share the error of HSE06's gap. In our tests on 44 magnetic insulators of 3d metals, HSE06 missed the measured gap, mostly an edge of absorption, by 0.7 eV on average, and was usually too wide.", "The remaining notes are on the crystal's structure and ground state.", "In our tests on five chlorides and bromides, the gap in r²SCAN with a U was up to 1.5 eV too narrow. We have tested no fluoride, whose gap may be several eV too narrow.", "With spin–orbit coupling a gap in r²SCAN+U is usually too narrow, so it needn't be nearer the real one than the gap without.", "r²SCAN+U can choose the wrong magnetic order, or give one to a crystal that really has none."], "caution": "Some of these results are doubtful; see the notes after them.", "structure": {"cell": {"a": 4.984, "b": 5.454, "c": 5.115, "alpha": 83.37, "beta": 84.33, "gamma": 64.73}, "sites": [["Pb", "1a", 0, 0, 0], ["Be", "1a", 0.7101, 0.6871, 0.6183], ["Cr", "1a", 0.3182, 0.3461, 0.467], ["F", "1a", 0.1394, 0.1173, 0.3656], ["F", "1a", 0.4765, 0.5761, 0.61], ["F", "1a", 0.5622, 0.3208, 0.1414], ["F", "1a", 0.5832, 0.9457, 0.7687], ["F", "1a", 0.843, 0.74, 0.3427], ["F", "1a", 0.9904, 0.4589, 0.7642]], "relaxed_in": "r²SCAN+U (U = 1 eV on Cr)", "starting_structure": "a calculated one from the Alexandria database"}, "values": {"refractive_index_at_long_wavelengths": 1.58, "electronic_permittivity": 2.5, "refractive_index_at_589_nm": 1.6, "birefringence_at_long_wavelengths": 0.005, "birefringence_at_589_nm": 0.009, "abbe_number": 44, "onset_of_direct_absorption_at_1_per_μm_eV": 4.05, "onset_above_band_gap_eV": 0.12, "onset_of_direct_absorption_at_10_per_μm_eV": 7.61, "direct_absorption_at_589_nm_per_μm": 0, "efficiency_of_an_ideal_solar_cell_0.5_μm_thick_by_direct_absorption_percent": 0.0}, "ground_state": {"method": "r²SCAN+U", "program": "dft", "energy_above_hull_meV_per_atom": 64, "magnetic_order": "antiferromagnetic", "kind_of_order_is_decided_in_this_method": false}, "notes_on_the_results": {"notes": ["Every transition is moved up by 1.36 eV, which makes the least direct gap 3.94 eV, as in HSE06. That is also its band gap, to within 0.02 eV.", "The transition across r²SCAN+U's least direct gap is weak: its Kane energy 2|p|²/m is 0.02 eV, as a mean over polarisations. No transition at that point up to 3.0 eV higher has a mean Kane energy of 1 eV.", "Some polarisation reaches 1 per μm at 4.02 eV, but from 4.25 to 4.44 eV none does, and only at 4.61 eV do they all. The first polarisation lies at 49° from a and the last at 29° from c, 74° apart. In between, the strongest absorption falls back to 0.00 per μm, at 4.36 eV.", "Up to 11 eV, the mean ε₂, smoothed by 0.1 eV, has peaks of 0.46 at 4.7 eV, 0.33 at 5.3 eV, 2.5 at 8.3 eV and 3.2 at 9.6 eV.", "A weaker band lies below the main absorption, and the onset at 1 per μm may be either's.", "The remaining notes are on the crystal's structure and ground state.", "The magnetic order is undecided, since the lowest states are too close to rank with confidence.", "The gap depends on the order: in r²SCAN+U and on the same k-points, another state, with a net moment of 4.0 μB per formula unit, has a gap that is 0.13 eV narrower."]}, "run_times": {"this_property": ["HSE06 single point with band energies (18 atoms, 32 k-points, bands at 4 k-points, spin-polarised): 30 s on 16 vCPUs (AMD EPYC).", "r²SCAN+U single point with independent-particle optics (18 atoms, 168 k-points, 84-point k-mesh for the optics, 136 bands, k·p interpolation between the k-points, spin-polarised): 66 s on 16 vCPUs (AMD EPYC).", "r²SCAN+U single point with independent-particle optics (18 atoms, 168 k-points, 1 k-point for the optics, 39 empty bands, spin-polarised): 53 s on 16 vCPUs (AMD EPYC).", "Together these used 40 vCPU-minutes."]}}